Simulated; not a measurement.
{"material": "amorphous In₄₁Sn₄₀Ga₁₉ oxide", "nominal_atomic_percent": {"Ga": 7.04, "In": 15.19, "O": 62.96, "Sn": 14.81}, "how_its_cells_were_made": "The learned potential PET-MAD-S 1.6 cooled 6 melts of about 99 atoms (starting temperature 3400 to 4100 K) at 74 to 91 K/ps, with its pressure corrected to DFT's, to 45% of their starting temperature, and then to 300 K in a few ps. VASP, in r²SCAN+rVV10 without spin, then relaxed each glass's atoms and volume at 0 K. Springs kept the hot anions from pairing. So fast a quench leaves more disorder than a real glass has, and the composition may really crystallise or unmix.", "cell": "Number 2 of 6. One cell's values scatter about the glass's.", "atoms_in_the_cell": {"Ga": 7, "In": 15, "O": 63, "Sn": 15}, "structure": {"method": "A learned potential's quench, last relaxed in r²SCAN+rVV10 by our DFT code.", "cubic_cell_side_angstrom": 10.809, "positions_angstrom": {"Ga": [[4.98, 5.33, 2.25], [2.31, 5.03, 3.17], [0.42, 6.05, 8.7], [4.26, 9.72, 8.05], [2.51, 5.68, 0.09], [3.82, 2.96, 6.69], [9.33, 7.01, 10.37]], "In": [[3.92, 6.21, 7.99], [4.94, 6.92, 5.05], [6.91, 8.32, 2.73], [10.63, 7.01, 2.54], [10.29, 3.75, 1.24], [6.16, 5.97, 10.66], [4.02, 0.03, 4.22], [9.28, 7.33, 5.78], [0.91, 10.13, 3.22], [8.95, 9.94, 0.5], [3.3, 8.1, 1.97], [9.04, 2.62, 6.32], [5.93, 2.8, 4.58], [3.08, 2.46, 1.31], [8.81, 2.99, 9.43]], "O": [[10.75, 9.99, 10.1], [5.6, 5.23, 8.83], [2.42, 1.03, 2.88], [8.57, 4.25, 7.84], [6.79, 2.36, 9.79], [7.36, 2.87, 2.94], [6.09, 8.56, 4.77], [3.66, 10.41, 6.37], [5.19, 0.04, 9.35], [1.68, 6.24, 1.71], [1.48, 9.05, 1.46], [3.26, 7.37, 6.33], [10.14, 7.67, 8.79], [4.83, 9.55, 2.51], [10.73, 8.29, 4.23], [6.88, 9.19, 0.74], [0.13, 0.76, 7.85], [8.34, 3.85, 0.49], [5.88, 4.88, 3.85], [7.66, 3.99, 5.39], [6.03, 0.65, 4.33], [6.35, 10.25, 7.14], [3.7, 9.28, 0.12], [8.28, 9.76, 9.19], [9.35, 7.9, 1.15], [2.93, 4.5, 7.19], [5.7, 2.75, 7.14], [7.55, 6.79, 6.95], [3.89, 6.58, 3.31], [7.84, 0.91, 1.18], [7.61, 7.06, 9.73], [2.54, 3.87, 10.48], [2.57, 1.94, 7.69], [2.25, 3.76, 4.7], [4.06, 2.12, 5.1], [4.16, 6.43, 0.64], [5.03, 1.46, 1.22], [2.57, 9.08, 4.08], [8.26, 6.86, 4.08], [6.69, 6.38, 1.94], [0.27, 6.42, 6.7], [9.66, 5.16, 2.66], [8.12, 9.81, 3.53], [2.18, 6.49, 9.25], [2.48, 9.91, 8.61], [0.74, 9.19, 6.7], [10.04, 2.37, 3.0], [2.24, 1.24, 10.58], [0.53, 4.18, 8.12], [5.61, 4.22, 0.82], [1.01, 0.65, 5.02], [10.46, 5.56, 10.4], [10.71, 3.32, 5.45], [8.38, 1.46, 7.9], [10.6, 2.51, 10.32], [8.53, 1.0, 5.09], [3.72, 4.02, 2.51], [5.15, 5.37, 6.3], [1.3, 3.56, 2.22], [5.17, 8.11, 8.3], [1.32, 6.07, 4.43], [8.68, 9.15, 6.64], [10.12, 10.7, 2.11]], "Sn": [[6.74, 2.63, 0.96], [1.78, 0.18, 6.88], [10.1, 9.72, 8.18], [1.59, 7.87, 5.41], [8.65, 0.96, 3.05], [7.18, 8.37, 8.19], [6.81, 4.87, 7.22], [7.83, 5.01, 3.44], [1.46, 2.68, 9.23], [1.18, 4.66, 6.15], [1.88, 10.08, 10.54], [6.44, 1.18, 8.26], [1.04, 2.35, 3.91], [5.29, 10.37, 0.64], [7.25, 10.19, 5.32]]}}, "density": {"method": "The volume that VASP's r²SCAN+rVV10 gave after the learned potential's quench.", "known_error": "It was 4% from the measured density (root mean square) in 45 oxide glasses and dense films.", "g_per_cm3": 6.57}, "thermal_conductivity": {"method": "Calculated by the harmonic theory of Allen and Feldman, in r²SCAN+rVV10 without spin, by our plane-wave PAW DFT code. That relaxed the cell's atoms again at its volume, to 0.003 eV/Å, and found its force constants by perturbation theory, at 500 eV and Γ. They were interpolated to 4×4×4 wavevectors, with the long-ranged forces of the Born charges. A mode's diffusivity sums its couplings to the others by the heat flux, and we gave that sum's delta function a Gaussian's standard deviation of 1.1 meV, which is four spacings of the lower half of the modes. The modes have Bose–Einstein statistics, and the structure is frozen at every temperature. Anharmonicity, the long free paths of sound waves, any electrons' heat and a film's interfaces are left out.", "known_error": "It usually reads low, and it failed its check on films. For about 55 bulk oxide glasses at room temperature, it gave a median 0.8 of the measured value, and 0.65 to 1.1 for eight in ten. About a quarter of those were measured as diffusivities, which we multiplied by our own heat capacities. For 19 oxide and nitride films the median was 0.8 too, but that range was 0.5 to 1.6, and it predicted the changes between one laboratory's films no better than assuming none. In–Zn and In–Ga–Zn oxides read 0.45 to 0.75, and no oxide of Hf or Zr could be checked. Other temperatures are nearly unchecked, and the cold values can be much lower still, as Si₃N₄'s was at 100 K.", "at_300_k_w_per_m_k": 0.801, "along_x_y_and_z_at_300_k_w_per_m_k": [0.815, 0.766, 0.822], "by_temperature_w_per_m_k": {"100 K": 0.434, "150 K": 0.579, "200 K": 0.681, "250 K": 0.752, "300 K": 0.801, "400 K": 0.861, "500 K": 0.894, "600 K": 0.914}}, "dielectric_response": {"method": "Perturbation theory in r²SCAN+rVV10 by our DFT code, on a shifted 2×2×2 mesh, with the ions' part from the harmonic modes at Γ. One soft mode can dominate that part in a cell.", "known_error": "These weren't themselves checked against measurements. In 356 oxide cells both constants were a median 2% above those of a method in VASP, whose static constant erred by about 25% against measured oxides. That one was 1.6 to 1.8 times too high for five of nine films with much La or Zr, and only 0.4 to 0.6 of the four highest measured constants, those of Nb₂O₅, SrTa₂O₆, LaLuO₃ and a bismuth borate.", "electronic_dielectric_constant": 4.33, "static_dielectric_constant": 15.5, "mean_born_charges_e": {"Ga": 3.03, "In": 3.36, "O": -2.1, "Sn": 4.04}}, "run_times": ["r²SCAN+rVV10 relaxation, perturbation theory with a field and Allen–Feldman sums in our DFT code (100 atoms): 711 s on 16 vCPUs (AMD EPYC)."]}